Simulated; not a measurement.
{"formula": "InHfSbO6", "space_group": "P-31c", "property": "spin–orbit splittings at the band edges", "method": {"name": "r²SCAN with spin–orbit coupling", "program": "dft", "known_error": "In our tests on 11 semiconductors with no atom heavier than tellurium, r²SCAN's split-off energies were typically 5% under the measured ones (in Carrier and Wei, arXiv:cond-mat/0403409), while its gaps are usually too narrow, and its spin splittings have had only one test against measurement (Sakano et al., arXiv:1205.3005)."}, "notes": ["The bands, and so the gap, were made self-consistent with spin–orbit coupling, with no atom moved.", "The crystal has an inversion, which with time reversal keeps every level twofold, so no band's spins are split.", "Coordinates of k are in the reciprocal axes of the conventional cell.", "The remaining notes are on the crystal's structure and ground state.", "The gap in r²SCAN is typically 20 to 30% too narrow, by our tests."], "values": {"r²SCAN_gap_without_the_coupling_eV": 2.91, "r²SCAN_gap_with_the_coupling_eV": 2.92, "valence_top_at": "near k = (0.46, −0.21, 0.33)", "conduction_bottom_at": "Γ", "valence_spin_splitting_meV": 0, "valence_spin_splitting_coefficient_α_eV_Å": 0, "conduction_spin_splitting_meV": 0, "conduction_spin_splitting_coefficient_α_eV_Å": 0}, "structure": {"cell": {"a": 5.314, "c": 9.111}, "sites": [["In", "2b", 0, 0, 0], ["Hf", "2c", "1/3", "2/3", 0.25], ["Sb", "2d", "2/3", "1/3", 0.25], ["O", "12i", 0.0134, 0.3552, 0.6325]], "relaxed_in": "r²SCAN", "starting_structure": "a calculated one from the Alexandria database"}, "ground_state": {"method": "r²SCAN", "program": "dft", "energy_above_hull_meV_per_atom": 107, "magnetic_order": "none"}, "notes_on_the_results": {"notes": ["Without the coupling, neither edge is a threefold level that lies clear of the other bands, so no split-off energy is given."]}, "run_times": {"this_property": ["r²SCAN+SOC single point with band energies (18 atoms, 48 k-points, with a search for the band edges over many further k-points): 14 s on 16 vCPUs (AMD EPYC)."]}}